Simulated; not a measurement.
{"formula": "ScNiPtZn", "space_group": "I-4m2", "property": "optical response and colour of a metal", "method": {"name": "r²SCAN", "program": "dft", "known_error": "In our tests on 21 metals, its reflectance near 633 nm missed the measured one by 4 percentage points in the median, but by 19 to 28 in copper, TiN and AuAl₂, and in an earlier test by 38 in VN."}, "notes": ["The spectrum is that of independent particles, without local fields or spin–orbit coupling. The free electrons' damping isn't calculated, but taken as 0.1 eV. The transitions between bands are smeared by 0.1 eV, and their lifetimes, which would smooth peaks and dips, are left out.", "A reflectance is a flat surface's at normal incidence, and the colour is that of its mirror reflection in daylight. They and ε are means over polarisations. The film is free-standing and has that mean ε, and the sunlight is AM1.5G. The sphere is far smaller than the wavelength, and a value for a range is a mean over photon energy. The dip is the lowest clear local minimum from 390 to 750 nm, and its place is only rough.", "The lowest plasmon is taken as the first energy at which ε₁ rises through zero with an ε₂ under 2, or under 5 if that zero is sharp. The strongest peak of energy loss can lie far higher. Over 8 eV ε₁ often grazes zero, so the plasmon can be many eV wide, and another zero could have counted. Its energy hasn't been tested against measurement."], "values": {"unscreened_plasma_energy_of_free_electrons_eV": 5.05, "least_unscreened_plasma_energy_over_polarisations_eV": 3.51, "polarisation_of_plasmon_and_onset": "along c", "lowest_plasmon_eV": 13.54, "interband_onset_eV": null, "reflectance_percent": {"450 nm": 44, "550 nm": 55, "633 nm": 59, "650 nm": 60}, "permittivity_at_633_nm": {"ε1": -4.2, "ε2": 21}, "dip_in_reflectance": {"wavelength_nm": 450, "reflectance_percent": 44}, "interband_ε2": {"0.5 eV": 14, "0.75 eV": 26, "1 eV": 43, "1.25 eV": 35, "1.5 eV": 26, "2 eV": 21, "3 eV": 13, "5 eV": 11}, "plasmonic_quality_−ε1/ε2_at_633_nm": 0.2, "colour_CIELAB": {"L*": 79, "a*": 1, "b*": 10, "C*": 10}, "sunlight_absorbed_by_an_opaque_piece_percent": 40, "daylight_through_a_10_nm_film_percent": 26, "width_of_hyperbolic_range_eV": 0.0, "absorption_of_a_small_sphere_in_water_um2_per_um3": {"400 to 700 nm": 17, "700 to 1350 nm": 4.5}, "mean_interband_ε2_from_800_to_2500_nm": 31}, "structure": {"cell": {"a": 4.012, "c": 7.256}, "sites": [["Sc", "2a", 0, 0, 0], ["Ni", "2c", 0, 0.5, 0.25], ["Pt", "2d", 0, 0.5, 0.75], ["Zn", "2b", 0, 0, 0.5]], "relaxed_in": "r²SCAN", "starting_structure": "a calculated one from the Alexandria database"}, "ground_state": {"method": "r²SCAN", "program": "dft", "energy_above_hull_meV_per_atom": 52, "magnetic_order": "none"}, "notes_on_the_results": {"notes": ["The free electrons' plasma energy is 5.05 eV (3.5 across c and 7.2 along c). The plasmon is given for light polarised along c, where the crystal conducts best. That polarisation's ε₁ first rises through zero at 2.62 eV, but with an ε₂ of 10 that is too damped to count as a plasmon. The lowest zero that is sharp, or has little loss, is the plasmon at 13.54 eV.", "Up to 8 eV, the mean ε₂ of the transitions between bands has local peaks of 43 at 1.0 eV, 13 at 4.8 eV and 6.9 at 7.0 eV. For light polarised along c, the ε₂ of the transitions between bands is already over 1 at 0.3 eV, the lowest energy that is looked at, so no onset is given. A clear window, in which it stays under 1 just above the plasmon, is looked for only where the plasmon lies under 5 eV.", "The absorption of a small sphere of it in water has no strong, clear peak between 0.5 and 5 eV, but rises to 53 μm² per μm³ by 5 eV. The sphere's plasmon needs ε₁ near −3.5 and a small ε₂.", "From 0.48 eV to 1.25 eV, ε₁ is negative for one polarisation and positive for another, and that is the widest of several such stretches. But to count as hyperbolic it has to be larger in size than ε₂ in both, and no such range is 0.05 eV wide. Within that stretch it comes nearest at 0.76 eV, where ε is 31 + 34i across c and −60 + 28i along c."]}, "run_times": {"this_property": ["r²SCAN single point with independent-particle optics (4 atoms, 972 k-points, 486-point k-mesh for the optics, 64 bands, k·p interpolation between the k-points): 54 s on 4 vCPUs (AMD EPYC)."]}}